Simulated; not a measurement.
{"material": "amorphous La₀.₆Si₀.₄O₁.₀₃N₀.₄₄ on GaN", "family": "amorphous insulators on GaN and silicon carbide", "design": {"channel": "GaN", "host": "La", "guest": "Si", "share": 0.4, "nitrogen": 0.3}, "what": "one periodic stack of amorphous La₀.₆Si₀.₄O₁.₀₃N₀.₄₄ and GaN(0001), with two interfaces", "formula": "Ga120La27H18N143O51Si18", "method": "Quenched from the melt with the learned potential PET-MAD, and partly relaxed in r²SCAN with the channel's inner planes held. The barriers use this stack's line-up, HSE06 edges for the channel, and dielectric-dependent PBE0 edges for the vibrating glass. The channel is two mirrored halves, whose backs are capped with hydrogen and face each other across a gap.", "check_against_measurements": {"summary": "Barriers for holes were compared with 18 photoemission values from three groups, mostly of simple oxides on GaN. A change of insulator within one group's values was 0.63 eV off, against 1.03 eV for predicting no change, but among the metal oxides alone it was hardly better than predicting no change. Barriers for electrons failed the same check (1.6 eV off, no better than no change), and oxynitrides, the interface's own dipole and the other properties are unchecked.", "properties": {"barrier for holes": {"bar": "missed, with an error in a change of 0.63 eV, where 0.5 was allowed and predicting no change gives 1.03", "least_change_taken_as_resolved": "0.65 eV"}}, "failed": {"barrier for electrons": "an error in a change of 1.63 eV, against a bar of 0.50 and 1.60 for predicting no change"}}, "known_limit": "Against 12 measured cases on GaN and SiC, ten of this method's conduction edges were within about 0.8 eV, as often high as low. MgO's was about 3 eV too low, and that of an oxide of Al and Ti 1.5 eV too high. So a change in the barrier for electrons between insulators was no better than predicting none.", "caveats": ["By our own rule, a cell is partly crystallised if its cations' strongest Bragg peak is over half a perfect crystal's. Glassy ones have 0.15 to 0.4 of it, and some lie between.", "The hybrid's gaps of these glasses can miss those of real films by about 2 eV either way. Silica's is 9.9 eV against a measured 8.9 (Afanas'ev and Stesmans, 2000), and MgO's barriers on GaN are 2.3 eV for holes and 0.1 for electrons, against a measured 1.2 and 2.8 (Supardan and colleagues, 2019)."], "against_photoemission": "This very pair wasn't compared. In the check's La₂O₃ on GaN, the barrier for holes is 0.97 eV below one group's measured value. Nitrogen moves the valence edge, and this design may miss by another amount.", "quench_ps": 13.8, "partly_crystallised": false, "strongest_bragg_peak_of_the_cations": 0.186, "barriers_ev": {"electrons": 1.65, "holes": -0.39}, "r2scan_gap_at_one_k_point_ev": 1.225, "largest_force_left_ev_angstrom": 0.099, "structure_from_learned_potential": {"lattice_angstrom": [[9.567, 5.524, 0.0], [-9.567, 5.524, 0.0], [0.0, 0.0, 48.19]], "sites_fractional": [["Ga", 0.0142, 0.4947, 0.5862], ["Ga", 0.1679, 0.8312, 0.5838], ["Ga", 0.0049, 1.0, 0.5842], ["Ga", 0.1663, 0.3218, 0.5792], ["Ga", 0.335, 0.6576, 0.5815], ["Ga", 0.3356, 0.1612, 0.5783], ["Ga", 0.5, 0.4946, 0.5738], ["Ga", 0.6672, 0.837, 0.5832], ["Ga", 0.4993, 0.9992, 0.577], ["Ga", 0.6716, 0.3337, 0.584], ["Ga", 0.8396, 0.6674, 0.5854], ["Ga", 0.8345, 0.1646, 0.5807], ["N", 0.1709, 0.6637, 0.5701], ["N", 0.3304, 0.9916, 0.5668], ["N", 0.1667, 0.159, 0.5661], ["N", 0.3336, 0.4947, 0.567], ["N", 0.4992, 0.8268, 0.5687], ["N", 0.5077, 0.3326, 0.5675], ["N", 0.6684, 0.6673, 0.5714], ["N", 0.8347, 0.9961, 0.5695], ["N", 0.6697, 0.1693, 0.568], ["N", 0.8435, 0.5006, 0.5721], ["N", 0.0009, 0.8311, 0.57], ["N", 0.0009, 0.3288, 0.5684], ["Ga", 0.1662, 0.6663, 0.5291], ["Ga", 0.3314, 0.9977, 0.5271], ["Ga", 0.1655, 0.165, 0.5271], ["Ga", 0.3315, 0.4995, 0.5265], ["Ga", 0.4998, 0.8315, 0.5278], ["Ga", 0.5014, 0.3313, 0.5268], ["Ga", 0.67, 0.6695, 0.5282], ["Ga", 0.8347, 0.9999, 0.5286], ["Ga", 0.6681, 0.1685, 0.5277], ["Ga", 0.8358, 0.5005, 0.5301], ["Ga", 0.0008, 0.8339, 0.5293], ["Ga", 0.9996, 0.3337, 0.5281], ["N", 0.0, 0.5, 0.5151], ["N", 0.1667, 0.8333, 0.5151], ["N", 0.0, 0.0, 0.5151], ["N", 0.1667, 0.3333, 0.5151], ["N", 0.3333, 0.6667, 0.5151], ["N", 0.3333, 0.1667, 0.5151], ["N", 0.5, 0.5, 0.5151], ["N", 0.6667, 0.8333, 0.5151], ["N", 0.5, 0.0, 0.5151], ["N", 0.6667, 0.3333, 0.5151], ["N", 0.8333, 0.6667, 0.5151], ["N", 0.8333, 0.1667, 0.5151], ["Ga", 0.0, 0.5, 0.4744], ["Ga", 0.1667, 0.8333, 0.4744], ["Ga", 0.0, 0.0, 0.4744], ["Ga", 0.1667, 0.3333, 0.4744], ["Ga", 0.3333, 0.6667, 0.4744], ["Ga", 0.3333, 0.1667, 0.4744], ["Ga", 0.5, 0.5, 0.4744], ["Ga", 0.6667, 0.8333, 0.4744], ["Ga", 0.5, 0.0, 0.4744], ["Ga", 0.6667, 0.3333, 0.4744], ["Ga", 0.8333, 0.6667, 0.4744], ["Ga", 0.8333, 0.1667, 0.4744], ["N", 0.1667, 0.6667, 0.4612], ["N", 0.3333, 1.0, 0.4612], ["N", 0.1667, 0.1667, 0.4612], ["N", 0.3333, 0.5, 0.4612], ["N", 0.5, 0.8333, 0.4612], ["N", 0.5, 0.3333, 0.4612], ["N", 0.6667, 0.6667, 0.4612], ["N", 0.8333, 1.0, 0.4612], ["N", 0.6667, 0.1667, 0.4612], ["N", 0.8333, 0.5, 0.4612], ["N", 0.0, 0.8333, 0.4612], ["N", 1.0, 0.3333, 0.4612], ["Ga", 0.1667, 0.6667, 0.4205], ["Ga", 0.3333, 1.0, 0.4205], ["Ga", 0.1667, 0.1667, 0.4205], ["Ga", 0.3333, 0.5, 0.4205], ["Ga", 0.5, 0.8333, 0.4205], ["Ga", 0.5, 0.3333, 0.4205], ["Ga", 0.6667, 0.6667, 0.4205], ["Ga", 0.8333, 1.0, 0.4205], ["Ga", 0.6667, 0.1667, 0.4205], ["Ga", 0.8333, 0.5, 0.4205], ["Ga", 0.0, 0.8333, 0.4205], ["Ga", 1.0, 0.3333, 0.4205], ["N", 0.0, 0.5, 0.4073], ["N", 0.1667, 0.8333, 0.4073], ["N", 0.0, 0.0, 0.4073], ["N", 0.1667, 0.3333, 0.4073], ["N", 0.3333, 0.6667, 0.4073], ["N", 0.3333, 0.1667, 0.4073], ["N", 0.5, 0.5, 0.4073], ["N", 0.6667, 0.8333, 0.4073], ["N", 0.5, 0.0, 0.4073], ["N", 0.6667, 0.3333, 0.4073], ["N", 0.8333, 0.6667, 0.4073], ["N", 0.8333, 0.1667, 0.4073], ["Ga", 0.0, 0.5, 0.3667], ["Ga", 0.1667, 0.8333, 0.3667], ["Ga", 0.0, 0.0, 0.3667], ["Ga", 0.1667, 0.3333, 0.3667], ["Ga", 0.3333, 0.6667, 0.3667], ["Ga", 0.3333, 0.1667, 0.3667], ["Ga", 0.5, 0.5, 0.3667], ["Ga", 0.6667, 0.8333, 0.3667], ["Ga", 0.5, 0.0, 0.3667], ["Ga", 0.6667, 0.3333, 0.3667], ["Ga", 0.8333, 0.6667, 0.3667], ["Ga", 0.8333, 0.1667, 0.3667], ["N", 0.1667, 0.6667, 0.3534], ["N", 0.3333, 1.0, 0.3534], ["N", 0.1667, 0.1667, 0.3534], ["N", 0.3333, 0.5, 0.3534], ["N", 0.5, 0.8333, 0.3534], ["N", 0.5, 0.3333, 0.3534], ["N", 0.6667, 0.6667, 0.3534], ["N", 0.8333, 1.0, 0.3534], ["N", 0.6667, 0.1667, 0.3534], ["N", 0.8333, 0.5, 0.3534], ["N", 0.0, 0.8333, 0.3534], ["N", 1.0, 0.3333, 0.3534], ["H", 0.3333, 1.0, 0.3322], ["H", 0.1667, 0.1667, 0.3322], ["H", 0.3333, 0.5, 0.3322], ["H", 0.5, 0.8333, 0.3322], ["H", 0.6667, 0.6667, 0.3322], ["H", 0.6667, 0.1667, 0.3322], ["H", 0.8333, 0.5, 0.3322], ["H", 0.0, 0.8333, 0.3322], ["H", 1.0, 0.3333, 0.3322], ["Ga", 0.0099, 0.502, 0.9983], ["Ga", 0.168, 0.8347, 0.001], ["Ga", 0.9959, 0.9951, 0.0012], ["Ga", 0.163, 0.3298, 0.0105], ["Ga", 0.3384, 0.6753, 0.9993], ["Ga", 0.3303, 0.1671, 0.9984], ["Ga", 0.503, 0.5008, 0.0001], ["Ga", 0.6655, 0.8332, 0.9968], ["Ga", 0.5008, 0.0016, 0.0058], ["Ga", 0.668, 0.3327, 0.9982], ["Ga", 0.829, 0.6614, 0.9981], ["Ga", 0.8289, 0.1654, 0.0003], ["N", 0.1692, 0.6692, 0.0132], ["N", 0.3307, 0.0028, 0.0143], ["N", 0.1634, 0.162, 0.0143], ["N", 0.3331, 0.5004, 0.0124], ["N", 0.504, 0.8336, 0.0152], ["N", 0.4981, 0.3314, 0.0128], ["N", 0.6666, 0.6685, 0.0127], ["N", 0.8322, 0.9991, 0.0126], ["N", 0.6689, 0.1718, 0.0146], ["N", 0.8389, 0.4992, 0.0117], ["N", 0.9958, 0.8281, 0.0128], ["N", 0.997, 0.3323, 0.0144], ["Ga", 0.1669, 0.6668, 0.0537], ["Ga", 0.3323, 0.0003, 0.0545], ["Ga", 0.1667, 0.1632, 0.0553], ["Ga", 0.3368, 0.5035, 0.0546], ["Ga", 0.5014, 0.8327, 0.0546], ["Ga", 0.5001, 0.3326, 0.0533], ["Ga", 0.6676, 0.6682, 0.0533], ["Ga", 0.832, 0.9991, 0.0534], ["Ga", 0.6677, 0.1688, 0.0546], ["Ga", 0.834, 0.5001, 0.0528], ["Ga", 0.9987, 0.8313, 0.0537], ["Ga", 0.9965, 0.3335, 0.0552], ["N", 0.0, 0.5, 0.0672], ["N", 0.1667, 0.8333, 0.0672], ["N", 0.0, 0.0, 0.0672], ["N", 0.1667, 0.3333, 0.0672], ["N", 0.3333, 0.6667, 0.0672], ["N", 0.3333, 0.1667, 0.0672], ["N", 0.5, 0.5, 0.0672], ["N", 0.6667, 0.8333, 0.0672], ["N", 0.5, 0.0, 0.0672], ["N", 0.6667, 0.3333, 0.0672], ["N", 0.8333, 0.6667, 0.0672], ["N", 0.8333, 0.1667, 0.0672], ["Ga", 0.0, 0.5, 0.1078], ["Ga", 0.1667, 0.8333, 0.1078], ["Ga", 0.0, 0.0, 0.1078], ["Ga", 0.1667, 0.3333, 0.1078], ["Ga", 0.3333, 0.6667, 0.1078], ["Ga", 0.3333, 0.1667, 0.1078], ["Ga", 0.5, 0.5, 0.1078], ["Ga", 0.6667, 0.8333, 0.1078], ["Ga", 0.5, 0.0, 0.1078], ["Ga", 0.6667, 0.3333, 0.1078], ["Ga", 0.8333, 0.6667, 0.1078], ["Ga", 0.8333, 0.1667, 0.1078], ["N", 0.1667, 0.6667, 0.1211], ["N", 0.3333, 1.0, 0.1211], ["N", 0.1667, 0.1667, 0.1211], ["N", 0.3333, 0.5, 0.1211], ["N", 0.5, 0.8333, 0.1211], ["N", 0.5, 0.3333, 0.1211], ["N", 0.6667, 0.6667, 0.1211], ["N", 0.8333, 1.0, 0.1211], ["N", 0.6667, 0.1667, 0.1211], ["N", 0.8333, 0.5, 0.1211], ["N", 0.0, 0.8333, 0.1211], ["N", 1.0, 0.3333, 0.1211], ["Ga", 0.1667, 0.6667, 0.1617], ["Ga", 0.3333, 1.0, 0.1617], ["Ga", 0.1667, 0.1667, 0.1617], ["Ga", 0.3333, 0.5, 0.1617], ["Ga", 0.5, 0.8333, 0.1617], ["Ga", 0.5, 0.3333, 0.1617], ["Ga", 0.6667, 0.6667, 0.1617], ["Ga", 0.8333, 1.0, 0.1617], ["Ga", 0.6667, 0.1667, 0.1617], ["Ga", 0.8333, 0.5, 0.1617], ["Ga", 0.0, 0.8333, 0.1617], ["Ga", 1.0, 0.3333, 0.1617], ["N", 0.0, 0.5, 0.175], ["N", 0.1667, 0.8333, 0.175], ["N", 0.0, 0.0, 0.175], ["N", 0.1667, 0.3333, 0.175], ["N", 0.3333, 0.6667, 0.175], ["N", 0.3333, 0.1667, 0.175], ["N", 0.5, 0.5, 0.175], ["N", 0.6667, 0.8333, 0.175], ["N", 0.5, 0.0, 0.175], ["N", 0.6667, 0.3333, 0.175], ["N", 0.8333, 0.6667, 0.175], ["N", 0.8333, 0.1667, 0.175], ["Ga", 0.0, 0.5, 0.2156], ["Ga", 0.1667, 0.8333, 0.2156], ["Ga", 0.0, 0.0, 0.2156], ["Ga", 0.1667, 0.3333, 0.2156], ["Ga", 0.3333, 0.6667, 0.2156], ["Ga", 0.3333, 0.1667, 0.2156], ["Ga", 0.5, 0.5, 0.2156], ["Ga", 0.6667, 0.8333, 0.2156], ["Ga", 0.5, 0.0, 0.2156], ["Ga", 0.6667, 0.3333, 0.2156], ["Ga", 0.8333, 0.6667, 0.2156], ["Ga", 0.8333, 0.1667, 0.2156], ["N", 0.1667, 0.6667, 0.2289], ["N", 0.3333, 1.0, 0.2289], ["N", 0.1667, 0.1667, 0.2289], ["N", 0.3333, 0.5, 0.2289], ["N", 0.5, 0.8333, 0.2289], ["N", 0.5, 0.3333, 0.2289], ["N", 0.6667, 0.6667, 0.2289], ["N", 0.8333, 1.0, 0.2289], ["N", 0.6667, 0.1667, 0.2289], ["N", 0.8333, 0.5, 0.2289], ["N", 0.0, 0.8333, 0.2289], ["N", 1.0, 0.3333, 0.2289], ["H", 0.3333, 1.0, 0.25], ["H", 0.1667, 0.1667, 0.25], ["H", 0.3333, 0.5, 0.25], ["H", 0.5, 0.8333, 0.25], ["H", 0.6667, 0.6667, 0.25], ["H", 0.6667, 0.1667, 0.25], ["H", 0.8333, 0.5, 0.25], ["H", 0.0, 0.8333, 0.25], ["H", 1.0, 0.3333, 0.25], ["Si", 0.0534, 0.9189, 0.8872], ["La", 0.2214, 0.718, 0.9268], ["O", 0.0289, 0.2697, 0.8371], ["N", 0.5733, 0.6824, 0.813], ["N", 0.035, 0.0345, 0.6227], ["O", 0.2829, 0.0554, 0.7498], ["Si", 0.9278, 0.5518, 0.7826], ["O", 0.786, 0.6293, 0.9605], ["N", 0.0532, 0.5426, 0.8598], ["O", 0.131, 0.1217, 0.7802], ["O", 0.4724, 0.433, 0.6648], ["O", 0.3407, 0.9522, 0.8635], ["Si", 0.6293, 0.4058, 0.885], ["La", 0.8801, 0.3583, 0.9315], ["Si", 0.1518, 0.9908, 0.9504], ["N", 0.4798, 0.8979, 0.9191], ["O", 0.7932, 0.4739, 0.873], ["O", 0.8348, 0.184, 0.9627], ["La", 0.475, 0.1431, 0.9365], ["La", 0.4829, 0.2081, 0.6513], ["O", 0.0077, 0.9831, 0.9616], ["La", 0.6863, 0.8834, 0.7792], ["N", 0.5996, 0.1755, 0.8309], ["Si", 0.541, 0.7619, 0.841], ["O", 0.971, 0.4284, 0.7877], ["O", 0.5189, 0.9652, 0.7872], ["La", 0.0305, 0.8668, 0.6558], ["La", 0.0741, 0.0957, 0.7281], ["La", 0.3445, 0.8136, 0.6465], ["O", 0.5896, 0.2036, 0.7024], ["Si", 0.6847, 0.1399, 0.6901], ["O", 0.9532, 0.9933, 0.6838], ["La", 0.3852, 0.5853, 0.7286], ["O", 0.0715, 0.7011, 0.7892], ["O", 0.6225, 0.9345, 0.8334], ["O", 0.218, 0.4246, 0.6659], ["O", 0.5521, 0.8316, 0.7391], ["O", 0.0463, 0.2744, 0.7418], ["O", 0.3281, 0.4329, 0.8195], ["Si", 0.3104, 0.3453, 0.6783], ["N", 0.3207, 0.5936, 0.777], ["N", 0.8233, 0.9007, 0.7399], ["N", 0.6232, 0.4877, 0.9136], ["N", 0.3367, 0.1611, 0.6161], ["La", 0.962, 0.4199, 0.7276], ["O", 0.784, 0.1174, 0.8016], ["O", 0.574, 0.5337, 0.7441], ["O", 0.1524, 0.9653, 0.9162], ["N", 0.2898, 0.1482, 0.9593], ["N", 0.187, 0.6528, 0.7316], ["La", 0.7948, 0.6735, 0.7257], ["La", 0.2903, 0.8151, 0.7654], ["N", 0.6566, 0.8558, 0.9575], ["La", 0.2102, 0.4552, 0.8656], ["O", 0.8323, 0.6774, 0.6237], ["N", 0.3188, 0.3376, 0.7132], ["La", 0.5841, 0.467, 0.8106], ["La", 0.1801, 0.7694, 0.8364], ["Si", 0.9617, 0.5976, 0.8799], ["O", 0.8084, 0.1219, 0.8845], ["O", 0.5713, 0.237, 0.891], ["Si", 0.2693, 0.104, 0.7812], ["Si", 0.1874, 0.6902, 0.698], ["O", 0.8021, 0.1404, 0.6197], ["La", 0.9022, 0.046, 0.854], ["O", 0.1672, 0.8581, 0.9621], ["La", 0.8766, 0.4867, 0.65], ["N", 0.6048, 0.0346, 0.6627], ["La", 0.4879, 0.2989, 0.7355], ["La", 0.5651, 0.012, 0.8777], ["O", 0.9836, 0.5801, 0.9127], ["La", 0.1166, 0.3281, 0.7887], ["Si", 0.6507, 0.4872, 0.9485], ["O", 0.6488, 0.8662, 0.623], ["O", 0.0615, 0.494, 0.9614], ["Si", 0.2, 0.4637, 0.6326], ["N", 0.1893, 0.3192, 0.6177], ["O", 0.2018, 0.834, 0.6837], ["O", 0.0376, 0.5639, 0.6859], ["O", 0.2637, 0.9989, 0.8054], ["N", 0.659, 0.3419, 0.9587], ["N", 0.02, 0.7671, 0.8723], ["La", 0.5535, 0.6722, 0.9158], ["O", 0.6694, 0.3424, 0.6225], ["O", 0.4134, 0.2585, 0.7859], ["Si", 0.386, 0.5955, 0.8082], ["O", 0.5059, 0.9986, 0.9679], ["O", 0.3396, 0.6143, 0.6212], ["O", 0.3257, 0.6882, 0.6852], ["O", 0.1274, 0.0485, 0.8645], ["N", 0.0557, 0.4774, 0.625], ["O", 0.7307, 0.0531, 0.7113], ["Si", 0.6213, 0.0634, 0.8118], ["La", 0.9701, 0.1676, 0.6578], ["N", 0.2261, 0.1832, 0.6639], ["N", 0.3626, 0.6821, 0.8369], ["Si", 0.6934, 0.8923, 0.7189], ["O", 0.8143, 0.6443, 0.6777], ["O", 0.1695, 0.8218, 0.6221], ["N", 0.8534, 0.5284, 0.751], ["O", 0.5079, 0.4921, 0.9608], ["O", 0.8367, 0.2773, 0.6814], ["O", 0.0451, 0.2785, 0.9211], ["O", 0.8148, 0.5192, 0.8083], ["La", 0.3687, 0.1483, 0.8462], ["O", 0.6087, 0.7757, 0.871], ["Si", 0.2029, 0.1751, 0.6285], ["La", 0.8559, 0.348, 0.8338], ["La", 0.2354, 0.4103, 0.9464], ["N", 0.3639, 0.7025, 0.9611], ["O", 0.6449, 0.7691, 0.6955], ["Si", 0.5073, 0.8641, 0.9525], ["Si", 0.6511, 0.016, 0.6308], ["La", 0.8651, 0.0387, 0.9317], ["N", 0.3133, 0.5454, 0.9089], ["La", 0.6453, 0.6645, 0.6538], ["O", 0.513, 0.0049, 0.6151], ["O", 0.9116, 0.9233, 0.8951], ["O", 0.5369, 0.4053, 0.8581]]}, "structure_after_r2scan": {"lattice_angstrom": [[9.567, 5.524, 0.0], [-9.567, 5.524, 0.0], [0.0, 0.0, 48.19]], "sites_fractional": [["Ga", 0.0135, 0.496, 0.5863], ["Ga", 0.1656, 0.8314, 0.5839], ["Ga", 0.0046, 0.0023, 0.5848], ["Ga", 0.1658, 0.3233, 0.5797], ["Ga", 0.3343, 0.6595, 0.5818], ["Ga", 0.3344, 0.1618, 0.5797], ["Ga", 0.499, 0.4959, 0.5751], ["Ga", 0.6664, 0.8396, 0.5836], ["Ga", 0.4988, 0.0012, 0.577], ["Ga", 0.6711, 0.3352, 0.5843], ["Ga", 0.8386, 0.6693, 0.5857], ["Ga", 0.8341, 0.1664, 0.5808], ["N", 0.1704, 0.665, 0.5698], ["N", 0.3296, 0.9933, 0.5671], ["N", 0.1671, 0.1611, 0.5664], ["N", 0.3332, 0.4965, 0.5671], ["N", 0.4986, 0.8286, 0.5687], ["N", 0.5065, 0.3336, 0.5679], ["N", 0.6672, 0.6692, 0.5714], ["N", 0.834, 0.9978, 0.5695], ["N", 0.6696, 0.1709, 0.5678], ["N", 0.8428, 0.5023, 0.5719], ["N", 0.9999, 0.8331, 0.57], ["N", 0.0006, 0.3298, 0.5684], ["Ga", 0.1662, 0.6665, 0.5293], ["Ga", 0.3311, 0.9981, 0.5275], ["Ga", 0.1656, 0.1651, 0.5275], ["Ga", 0.3317, 0.4997, 0.5269], ["Ga", 0.4997, 0.8317, 0.5281], ["Ga", 0.5012, 0.3315, 0.5274], ["Ga", 0.6696, 0.6695, 0.5286], ["Ga", 0.8347, 0.0001, 0.5289], ["Ga", 0.6682, 0.1688, 0.5278], ["Ga", 0.8359, 0.5008, 0.5303], ["Ga", 0.0006, 0.8342, 0.5296], ["Ga", 0.9996, 0.3337, 0.5283], ["N", 0.0, 0.5, 0.5151], ["N", 0.1667, 0.8333, 0.5151], ["N", 0.0, 0.0, 0.5151], ["N", 0.1667, 0.3333, 0.5151], ["N", 0.3333, 0.6667, 0.5151], ["N", 0.3333, 0.1667, 0.5151], ["N", 0.5, 0.5, 0.5151], ["N", 0.6667, 0.8333, 0.5151], ["N", 0.5, 0.0, 0.5151], ["N", 0.6667, 0.3333, 0.5151], ["N", 0.8333, 0.6667, 0.5151], ["N", 0.8333, 0.1667, 0.5151], ["Ga", 0.0, 0.5, 0.4744], ["Ga", 0.1667, 0.8333, 0.4744], ["Ga", 0.0, 0.0, 0.4744], ["Ga", 0.1667, 0.3333, 0.4744], ["Ga", 0.3333, 0.6667, 0.4744], ["Ga", 0.3333, 0.1667, 0.4744], ["Ga", 0.5, 0.5, 0.4744], ["Ga", 0.6667, 0.8333, 0.4744], ["Ga", 0.5, 0.0, 0.4744], ["Ga", 0.6667, 0.3333, 0.4744], ["Ga", 0.8333, 0.6667, 0.4744], ["Ga", 0.8333, 0.1667, 0.4744], ["N", 0.1667, 0.6667, 0.4612], ["N", 0.3333, 1.0, 0.4612], ["N", 0.1667, 0.1667, 0.4612], ["N", 0.3333, 0.5, 0.4612], ["N", 0.5, 0.8333, 0.4612], ["N", 0.5, 0.3333, 0.4612], ["N", 0.6667, 0.6667, 0.4612], ["N", 0.8333, 1.0, 0.4612], ["N", 0.6667, 0.1667, 0.4612], ["N", 0.8333, 0.5, 0.4612], ["N", 0.0, 0.8333, 0.4612], ["N", 1.0, 0.3333, 0.4612], ["Ga", 0.1667, 0.6667, 0.4205], ["Ga", 0.3333, 1.0, 0.4205], ["Ga", 0.1667, 0.1667, 0.4205], ["Ga", 0.3333, 0.5, 0.4205], ["Ga", 0.5, 0.8333, 0.4205], ["Ga", 0.5, 0.3333, 0.4205], ["Ga", 0.6667, 0.6667, 0.4205], ["Ga", 0.8333, 1.0, 0.4205], ["Ga", 0.6667, 0.1667, 0.4205], ["Ga", 0.8333, 0.5, 0.4205], ["Ga", 0.0, 0.8333, 0.4205], ["Ga", 1.0, 0.3333, 0.4205], ["N", 0.0, 0.5, 0.4073], ["N", 0.1667, 0.8333, 0.4073], ["N", 0.0, 0.0, 0.4073], ["N", 0.1667, 0.3333, 0.4073], ["N", 0.3333, 0.6667, 0.4073], ["N", 0.3333, 0.1667, 0.4073], ["N", 0.5, 0.5, 0.4073], ["N", 0.6667, 0.8333, 0.4073], ["N", 0.5, 0.0, 0.4073], ["N", 0.6667, 0.3333, 0.4073], ["N", 0.8333, 0.6667, 0.4073], ["N", 0.8333, 0.1667, 0.4073], ["Ga", 0.0, 0.5, 0.3667], ["Ga", 0.1667, 0.8333, 0.3667], ["Ga", 0.0, 0.0, 0.3667], ["Ga", 0.1667, 0.3333, 0.3667], ["Ga", 0.3333, 0.6667, 0.3667], ["Ga", 0.3333, 0.1667, 0.3667], ["Ga", 0.5, 0.5, 0.3667], ["Ga", 0.6667, 0.8333, 0.3667], ["Ga", 0.5, 0.0, 0.3667], ["Ga", 0.6667, 0.3333, 0.3667], ["Ga", 0.8333, 0.6667, 0.3667], ["Ga", 0.8333, 0.1667, 0.3667], ["N", 0.1667, 0.6667, 0.3534], ["N", 0.3333, 1.0, 0.3534], ["N", 0.1667, 0.1667, 0.3534], ["N", 0.3333, 0.5, 0.3534], ["N", 0.5, 0.8333, 0.3534], ["N", 0.5, 0.3333, 0.3534], ["N", 0.6667, 0.6667, 0.3534], ["N", 0.8333, 1.0, 0.3534], ["N", 0.6667, 0.1667, 0.3534], ["N", 0.8333, 0.5, 0.3534], ["N", 0.0, 0.8333, 0.3534], ["N", 1.0, 0.3333, 0.3534], ["H", 0.3333, 1.0, 0.3322], ["H", 0.1667, 0.1667, 0.3322], ["H", 0.3333, 0.5, 0.3322], ["H", 0.5, 0.8333, 0.3322], ["H", 0.6667, 0.6667, 0.3322], ["H", 0.6667, 0.1667, 0.3322], ["H", 0.8333, 0.5, 0.3322], ["H", 0.0, 0.8333, 0.3322], ["H", 1.0, 0.3333, 0.3322], ["Ga", 0.0085, 0.5038, 0.9979], ["Ga", 0.1665, 0.8367, 0.0007], ["Ga", 0.9947, 0.9971, 0.0014], ["Ga", 0.1622, 0.3315, 0.0093], ["Ga", 0.3366, 0.6783, 0.999], ["Ga", 0.3298, 0.1688, 0.9985], ["Ga", 0.5022, 0.5028, 0.9999], ["Ga", 0.6635, 0.8352, 0.9966], ["Ga", 0.4994, 0.0037, 0.0055], ["Ga", 0.6673, 0.3353, 0.9973], ["Ga", 0.8277, 0.6636, 0.9979], ["Ga", 0.8272, 0.1682, 0.0001], ["N", 0.1673, 0.6711, 0.0133], ["N", 0.3293, 0.0038, 0.0145], ["N", 0.1626, 0.1641, 0.0145], ["N", 0.3323, 0.5027, 0.0123], ["N", 0.5029, 0.8362, 0.0152], ["N", 0.4978, 0.3337, 0.0128], ["N", 0.6657, 0.6707, 0.0129], ["N", 0.8311, 0.0015, 0.0126], ["N", 0.6671, 0.1741, 0.0146], ["N", 0.8379, 0.5012, 0.0116], ["N", 0.9946, 0.8299, 0.0129], ["N", 0.9966, 0.3344, 0.0143], ["Ga", 0.1666, 0.6672, 0.0535], ["Ga", 0.332, 0.0004, 0.0543], ["Ga", 0.1667, 0.1639, 0.055], ["Ga", 0.3365, 0.5035, 0.0542], ["Ga", 0.5013, 0.8331, 0.0544], ["Ga", 0.5003, 0.3329, 0.0531], ["Ga", 0.6675, 0.6685, 0.0531], ["Ga", 0.8317, 0.9994, 0.0532], ["Ga", 0.6674, 0.1692, 0.0543], ["Ga", 0.8338, 0.5002, 0.0524], ["Ga", 0.9984, 0.8313, 0.0535], ["Ga", 0.9967, 0.3338, 0.0548], ["N", 0.0, 0.5, 0.0672], ["N", 0.1667, 0.8333, 0.0672], ["N", 0.0, 0.0, 0.0672], ["N", 0.1667, 0.3333, 0.0672], ["N", 0.3333, 0.6667, 0.0672], ["N", 0.3333, 0.1667, 0.0672], ["N", 0.5, 0.5, 0.0672], ["N", 0.6667, 0.8333, 0.0672], ["N", 0.5, 0.0, 0.0672], ["N", 0.6667, 0.3333, 0.0672], ["N", 0.8333, 0.6667, 0.0672], ["N", 0.8333, 0.1667, 0.0672], ["Ga", 0.0, 0.5, 0.1078], ["Ga", 0.1667, 0.8333, 0.1078], ["Ga", 0.0, 0.0, 0.1078], ["Ga", 0.1667, 0.3333, 0.1078], ["Ga", 0.3333, 0.6667, 0.1078], ["Ga", 0.3333, 0.1667, 0.1078], ["Ga", 0.5, 0.5, 0.1078], ["Ga", 0.6667, 0.8333, 0.1078], ["Ga", 0.5, 0.0, 0.1078], ["Ga", 0.6667, 0.3333, 0.1078], ["Ga", 0.8333, 0.6667, 0.1078], ["Ga", 0.8333, 0.1667, 0.1078], ["N", 0.1667, 0.6667, 0.1211], ["N", 0.3333, 1.0, 0.1211], ["N", 0.1667, 0.1667, 0.1211], ["N", 0.3333, 0.5, 0.1211], ["N", 0.5, 0.8333, 0.1211], ["N", 0.5, 0.3333, 0.1211], ["N", 0.6667, 0.6667, 0.1211], ["N", 0.8333, 1.0, 0.1211], ["N", 0.6667, 0.1667, 0.1211], ["N", 0.8333, 0.5, 0.1211], ["N", 0.0, 0.8333, 0.1211], ["N", 1.0, 0.3333, 0.1211], ["Ga", 0.1667, 0.6667, 0.1617], ["Ga", 0.3333, 1.0, 0.1617], ["Ga", 0.1667, 0.1667, 0.1617], ["Ga", 0.3333, 0.5, 0.1617], ["Ga", 0.5, 0.8333, 0.1617], ["Ga", 0.5, 0.3333, 0.1617], ["Ga", 0.6667, 0.6667, 0.1617], ["Ga", 0.8333, 1.0, 0.1617], ["Ga", 0.6667, 0.1667, 0.1617], ["Ga", 0.8333, 0.5, 0.1617], ["Ga", 0.0, 0.8333, 0.1617], ["Ga", 1.0, 0.3333, 0.1617], ["N", 0.0, 0.5, 0.175], ["N", 0.1667, 0.8333, 0.175], ["N", 0.0, 0.0, 0.175], ["N", 0.1667, 0.3333, 0.175], ["N", 0.3333, 0.6667, 0.175], ["N", 0.3333, 0.1667, 0.175], ["N", 0.5, 0.5, 0.175], ["N", 0.6667, 0.8333, 0.175], ["N", 0.5, 0.0, 0.175], ["N", 0.6667, 0.3333, 0.175], ["N", 0.8333, 0.6667, 0.175], ["N", 0.8333, 0.1667, 0.175], ["Ga", 0.0, 0.5, 0.2156], ["Ga", 0.1667, 0.8333, 0.2156], ["Ga", 0.0, 0.0, 0.2156], ["Ga", 0.1667, 0.3333, 0.2156], ["Ga", 0.3333, 0.6667, 0.2156], ["Ga", 0.3333, 0.1667, 0.2156], ["Ga", 0.5, 0.5, 0.2156], ["Ga", 0.6667, 0.8333, 0.2156], ["Ga", 0.5, 0.0, 0.2156], ["Ga", 0.6667, 0.3333, 0.2156], ["Ga", 0.8333, 0.6667, 0.2156], ["Ga", 0.8333, 0.1667, 0.2156], ["N", 0.1667, 0.6667, 0.2289], ["N", 0.3333, 1.0, 0.2289], ["N", 0.1667, 0.1667, 0.2289], ["N", 0.3333, 0.5, 0.2289], ["N", 0.5, 0.8333, 0.2289], ["N", 0.5, 0.3333, 0.2289], ["N", 0.6667, 0.6667, 0.2289], ["N", 0.8333, 1.0, 0.2289], ["N", 0.6667, 0.1667, 0.2289], ["N", 0.8333, 0.5, 0.2289], ["N", 0.0, 0.8333, 0.2289], ["N", 1.0, 0.3333, 0.2289], ["H", 0.3333, 1.0, 0.25], ["H", 0.1667, 0.1667, 0.25], ["H", 0.3333, 0.5, 0.25], ["H", 0.5, 0.8333, 0.25], ["H", 0.6667, 0.6667, 0.25], ["H", 0.6667, 0.1667, 0.25], ["H", 0.8333, 0.5, 0.25], ["H", 0.0, 0.8333, 0.25], ["H", 1.0, 0.3333, 0.25], ["Si", 0.0478, 0.9307, 0.8874], ["La", 0.2195, 0.7263, 0.9259], ["O", 0.0268, 0.2882, 0.8381], ["N", 0.5711, 0.7045, 0.8115], ["N", 0.0333, 0.0388, 0.623], ["O", 0.2696, 0.0675, 0.7501], ["Si", 0.9269, 0.5702, 0.7827], ["O", 0.7846, 0.6352, 0.9606], ["N", 0.0521, 0.5587, 0.8608], ["O", 0.1148, 0.1285, 0.781], ["O", 0.4684, 0.4396, 0.6637], ["O", 0.3355, 0.9705, 0.8644], ["Si", 0.6251, 0.4195, 0.8844], ["La", 0.8801, 0.3625, 0.93], ["Si", 0.1491, 0.9961, 0.9505], ["N", 0.479, 0.9036, 0.9189], ["O", 0.7912, 0.4835, 0.8742], ["O", 0.8273, 0.1907, 0.963], ["La", 0.473, 0.1496, 0.9357], ["La", 0.4847, 0.2181, 0.6523], ["O", 0.0056, 0.9887, 0.9622], ["La", 0.6975, 0.9106, 0.7795], ["N", 0.5975, 0.1899, 0.8315], ["Si", 0.5405, 0.7839, 0.8394], ["O", 0.9716, 0.4488, 0.7883], ["O", 0.522, 0.9858, 0.7866], ["La", 0.0277, 0.8731, 0.6568], ["La", 0.0667, 0.1069, 0.7286], ["La", 0.3435, 0.8229, 0.6459], ["O", 0.5864, 0.2101, 0.7026], ["Si", 0.684, 0.1495, 0.6903], ["O", 0.9442, 0.9963, 0.6828], ["La", 0.3816, 0.5982, 0.729], ["O", 0.0676, 0.7207, 0.7895], ["O", 0.6308, 0.9572, 0.8324], ["O", 0.2155, 0.4326, 0.666], ["O", 0.5527, 0.8442, 0.7401], ["O", 0.0451, 0.2898, 0.7418], ["O", 0.3263, 0.4561, 0.819], ["Si", 0.3087, 0.3545, 0.6783], ["N", 0.3126, 0.6086, 0.7763], ["N", 0.8217, 0.9085, 0.7396], ["N", 0.6202, 0.5011, 0.9134], ["N", 0.3339, 0.1626, 0.6174], ["La", 0.9652, 0.4397, 0.7274], ["O", 0.7867, 0.1449, 0.8008], ["O", 0.5676, 0.5329, 0.7512], ["O", 0.1458, 0.9751, 0.9166], ["N", 0.2896, 0.1507, 0.9599], ["N", 0.1881, 0.6691, 0.7309], ["La", 0.7818, 0.6757, 0.727], ["La", 0.2893, 0.8244, 0.7665], ["N", 0.6531, 0.861, 0.9579], ["La", 0.2142, 0.4791, 0.864], ["O", 0.8299, 0.6806, 0.6236], ["N", 0.3214, 0.3524, 0.7131], ["La", 0.5788, 0.4891, 0.8055], ["La", 0.1718, 0.7899, 0.8369], ["Si", 0.9581, 0.6095, 0.881], ["O", 0.8019, 0.1374, 0.8874], ["O", 0.5624, 0.2498, 0.8905], ["Si", 0.2539, 0.1122, 0.7819], ["Si", 0.1909, 0.7077, 0.6975], ["O", 0.8014, 0.1461, 0.6194], ["La", 0.9026, 0.068, 0.8554], ["O", 0.1622, 0.8616, 0.9621], ["La", 0.876, 0.4955, 0.6501], ["N", 0.6056, 0.0455, 0.6626], ["La", 0.4755, 0.301, 0.7361], ["La", 0.5588, 0.0218, 0.8769], ["O", 0.9792, 0.5901, 0.9139], ["La", 0.1118, 0.3434, 0.7892], ["Si", 0.6493, 0.4948, 0.9479], ["O", 0.6465, 0.8721, 0.6231], ["O", 0.0599, 0.4978, 0.9614], ["Si", 0.198, 0.4687, 0.6327], ["N", 0.1898, 0.3245, 0.618], ["O", 0.2096, 0.8534, 0.6831], ["O", 0.0409, 0.5849, 0.6847], ["O", 0.253, 0.0091, 0.8059], ["N", 0.6573, 0.3484, 0.9579], ["N", 0.0134, 0.7778, 0.8736], ["La", 0.5576, 0.6878, 0.914], ["O", 0.6678, 0.3458, 0.6225], ["O", 0.3967, 0.2666, 0.787], ["Si", 0.3833, 0.6179, 0.8072], ["O", 0.5022, 0.004, 0.9678], ["O", 0.3373, 0.6194, 0.6211], ["O", 0.3263, 0.7009, 0.6844], ["O", 0.122, 0.0601, 0.8648], ["N", 0.0526, 0.4795, 0.6247], ["O", 0.73, 0.0608, 0.7109], ["Si", 0.6231, 0.0843, 0.8112], ["La", 0.9667, 0.1748, 0.658], ["N", 0.2199, 0.1898, 0.6649], ["N", 0.3626, 0.7097, 0.8352], ["Si", 0.69, 0.8997, 0.7192], ["O", 0.8061, 0.647, 0.6785], ["O", 0.1623, 0.8202, 0.6218], ["N", 0.8574, 0.546, 0.7507], ["O", 0.5071, 0.4976, 0.9612], ["O", 0.8354, 0.2888, 0.6818], ["O", 0.0437, 0.2806, 0.9228], ["O", 0.8108, 0.5377, 0.8078], ["La", 0.3731, 0.1702, 0.8454], ["O", 0.6023, 0.7941, 0.87], ["Si", 0.2006, 0.1791, 0.6294], ["La", 0.8517, 0.3679, 0.8337], ["La", 0.2404, 0.4241, 0.9453], ["N", 0.3595, 0.7105, 0.9612], ["O", 0.6348, 0.772, 0.6964], ["Si", 0.5045, 0.8699, 0.9523], ["Si", 0.6501, 0.0232, 0.6309], ["La", 0.8615, 0.0455, 0.9323], ["N", 0.3147, 0.5568, 0.908], ["La", 0.6437, 0.6722, 0.6545], ["O", 0.5129, 0.0115, 0.6148], ["O", 0.9042, 0.933, 0.8952], ["O", 0.5389, 0.425, 0.8571]]}, "definitions": "The barrier for holes is the channel's valence edge less the insulator's, and that for electrons is the insulator's conduction edge less the channel's. By our own rule, the glass's valence edge passes over one filled level for every 20 anions, which in oxides usually puts it 0.2 to 0.7 eV under the highest, and with nitrogen can put it further. Its conduction edge passes over up to as many empty levels that are spread over fewer than ten atoms.", "run_times": ["r²SCAN and HSE06 on the channel's crystal (4 atoms): 11 s on 16 vCPUs (Intel Xeon).", "melt, quench and vibrations of the glass with PET-MAD, 6 runs (99 atoms): 1,996 to 2,167 s each on 4 vCPUs (AMD EPYC).", "r²SCAN relaxation of the glass in the DFT code, 6 runs (99 atoms): 148 to 774 s each on 16 vCPUs (AMD EPYC, Intel Xeon).", "levels of the glass in the DFT code, once with HSE06 and twice with dielectric-dependent PBE0, 6 runs (99 atoms): 191 to 621 s each on 16 vCPUs (AMD EPYC, Intel Xeon).", "melt and quench of the insulator on the channel with PET-MAD, 10 runs (287 atoms): 774 to 1,277 s each on 16 vCPUs (Intel Xeon).", "r²SCAN relaxation of the stack in the DFT code, 10 runs (377 atoms): 603 to 2,594 s each on 16 vCPUs (AMD EPYC, Intel Xeon)."]}